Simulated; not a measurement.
{"material": "amorphous SiO₂/largely crystalline HfO₂ with an oxide layer of 50% Ce and 50% Te", "family": "dipole layers between amorphous silica and largely crystalline hafnia", "design": {"dopant": "Ce", "codopant": "Te", "share": 50}, "added_cations_1e14_per_cm2": {"Ce": 3.63, "Te": 3.63}, "method": "Learned potentials made this structure. NEP89 quenched the two films, and PET-MAD relaxed them, and then, with every mass set to 25 u, melted the middle of the stack at 5000 K, held it at 3200 K for 4.5 ps, cooled it to 1400 K in 9 ps and then to 100 K, and relaxed it. r²SCAN at 500 eV (PAW, Γ point, dipole correction) then relaxed it for up to 12 steps, towards 0.12 eV/Å. Atoms tagged 0 stayed where the potentials put them, and those tagged 2 moved as one body. The undoped stacks' and crystalline oxides' values were calculated beforehand in the DFT code, with the same PAW files. A threshold shift is the vacuum step of a blank, which is the same stack with a layer of HfO₂, less this stack's.", "check_against_measurements": "This method missed its check: for six elements, differences between mean shifts were 0.32 V off, where 0.25 was allowed and predicting no change gives 0.44. That supports a large change's direction, and not its size. The other quantities are unchecked. No measured shift was compared for Ce. No measured shift was compared for Te.", "limits": "There is no silicon channel, gate metal or fixed charge, and the layer was put at the interface by hand. The potentials have no explicit long-range electrostatics. PET-MAD's energies favour large dipoles more than r²SCAN's do, so it probably exaggerates differences between layers. The slab's free faces can set its gap. The melt's height is fixed by an assumed volume for each oxide, which the added thickness mostly repeats.", "note": "This is one small glass. Its step scatters from glass to glass by 0.6 to 1.2 V, depending on the layer, so only the mean of many is a prediction. A state's shares are as the DFT code divides it among the atoms, and another division would give other shares.", "zero_of_the_shifts": "The blank only adds HfO₂ to HfO₂, which should shift nothing, yet its vacuum step lies 0.26 ± 0.05 V from that of the stack with no layer, for an unknown cause. So the zero of these shifts is unsure by about that much, and those from the blank were mostly more negative than the measured ones.", "threshold_shift_of_all_cells_V": {"mean": -0.607, "standard_error": 0.07, "cells": 121, "mean_from_the_stack_with_no_layer": -0.352}, "r2SCAN": {"vacuum_step_hafnia_less_silica_eV": -0.855, "slab_gap_eV": 1.491, "highest_filled_state_shares": {"Si": 0.0, "O": 0.7, "Hf": 0.0, "Ce": 0.29, "Te": 0.01}, "lowest_empty_state_shares": {"Si": 0.0, "O": 0.04, "Hf": 0.0, "Ce": 0.96, "Te": 0.0}, "threshold_shift_V": -0.745, "largest_force_left_eV_per_angstrom": 0.109, "dopants": {"Ce": {"effective_coordination_number": 4.8, "oxygen_bond_angstrom": 2.167, "share_of_its_oxygens_on_Si": 0.42, "share_of_its_oxygens_on_Hf": 0.53}, "Te": {"effective_coordination_number": 3.58, "oxygen_bond_angstrom": 1.958, "share_of_its_oxygens_on_Si": 0.31, "share_of_its_oxygens_on_Hf": 0.56}}, "Si_O_Si_bridges": 40, "oxygens_on_one_Si": 16, "O_O_bonds": 0}, "structure_from_the_learned_potentials": {"cell_angstrom": [10.5, 10.5, 30.0], "elements": "Si Si Si Si O Si O O O O O O O O Si O Si O O O O Si Si O Si O Si Si O Si O Si O O Si O O Si Si O Si O O O Si O Si O O O O O O O O Si O O O Si O O O O O O Si O O O Si O O O O Hf Hf Hf O O Hf O Hf O Hf O O Hf O O Hf Hf O O Hf Hf O O Hf Hf O O O O Hf O O Hf O Hf O O Hf O O O O O O O Hf O O O O Hf Hf O O O O O Hf Hf O O O O O O O O Hf Hf O Ce O O Te O Te O O O O O O O O Te O O Te Ce Ce O Ce O", "tags": "101101010100101010011001100100000010100100011100110111110010110101011110122222222111122111122121111111221112212121212212111211212211122212122222111111111111111111111111", "positions_angstrom": [[5.287, 10.263, 12.017], [0.029, 0.477, 6.346], [4.112, 2.374, 11.968], [2.027, 2.319, 9.997], [0.359, 4.674, 5.707], [10.058, 3.551, 10.886], [9.82, 3.483, 7.729], [7.119, 7.764, 11.222], [0.684, 6.24, 7.917], [6.918, 10.194, 12.003], [0.181, 1.954, 5.695], [3.672, 9.9, 7.999], [0.127, 7.397, 10.125], [10.15, 7.222, 5.718], [4.286, 4.001, 9.6], [7.643, 7.976, 5.796], [10.36, 6.05, 9.287], [6.54, 6.491, 7.594], [8.519, 3.264, 5.426], [4.648, 10.051, 10.54], [8.01, 2.775, 14.414], [5.299, 6.483, 8.606], [2.772, 0.63, 7.397], [2.82, 3.113, 15.802], [8.009, 9.157, 11.412], [7.267, 3.893, 7.649], [9.726, 9.904, 8.867], [4.067, 2.844, 14.83], [4.418, 3.445, 8.098], [9.18, 8.419, 6.223], [9.658, 9.838, 5.547], [4.358, 3.107, 6.527], [4.987, 6.878, 5.515], [2.139, 1.494, 8.625], [9.551, 1.673, 17.672], [1.559, 10.446, 6.555], [4.263, 1.203, 15.087], [0.732, 6.16, 6.287], [6.57, 6.749, 6.006], [5.213, 7.996, 9.152], [3.713, 6.039, 6.178], [9.44, 8.628, 7.842], [3.912, 6.239, 7.782], [4.941, 3.207, 10.844], [4.054, 9.094, 9.374], [0.296, 4.866, 10.302], [8.556, 4.02, 8.604], [9.779, 0.637, 7.791], [5.16, 1.299, 12.484], [9.183, 5.3, 14.739], [2.232, 6.563, 5.785], [0.49, 2.314, 10.455], [5.18, 5.372, 9.762], [1.32, 8.561, 12.039], [8.618, 3.343, 10.089], [0.739, 9.641, 15.5], [7.074, 5.351, 5.356], [8.817, 5.601, 8.926], [4.096, 10.233, 17.233], [9.993, 3.36, 6.118], [8.416, 1.159, 16.699], [2.854, 1.664, 11.228], [3.708, 4.437, 5.83], [0.64, 9.841, 9.66], [3.584, 1.677, 6.438], [5.374, 3.674, 15.226], [7.146, 3.866, 6.024], [2.679, 3.828, 9.834], [2.725, 8.297, 9.848], [8.559, 9.792, 10.004], [1.252, 8.547, 10.437], [5.812, 2.971, 5.794], [0.671, 0.316, 20.99], [0.696, 6.658, 24.592], [7.699, 6.657, 24.584], [4.199, 0.039, 23.114], [5.948, 2.703, 24.214], [7.698, 0.04, 23.116], [5.948, 4.174, 22.822], [9.45, 6.702, 22.629], [9.447, 2.703, 24.221], [5.867, 3.1, 18.932], [4.12, 9.568, 19.248], [7.779, 0.284, 20.873], [0.718, 9.478, 19.246], [5.949, 6.701, 22.629], [9.449, 4.174, 22.83], [4.23, 4.301, 19.395], [4.14, 0.325, 20.93], [4.198, 8.072, 20.733], [7.205, 4.403, 15.142], [7.699, 5.288, 23.111], [7.694, 3.851, 24.642], [0.703, 5.601, 20.885], [0.699, 5.29, 23.117], [10.493, 7.587, 13.093], [7.665, 4.765, 17.019], [0.672, 2.848, 20.485], [9.536, 6.902, 20.495], [2.425, 1.746, 20.547], [0.508, 5.379, 16.86], [4.207, 5.555, 21.018], [2.445, 1.454, 22.632], [2.447, 9.427, 22.83], [9.446, 1.77, 20.578], [0.713, 8.117, 20.816], [6.409, 10.141, 15.115], [0.696, 0.041, 23.117], [5.95, 1.451, 22.631], [5.912, 6.942, 20.516], [2.444, 6.705, 22.633], [6.725, 5.841, 13.646], [4.198, 5.289, 23.113], [5.839, 5.61, 19.016], [4.2, 6.656, 24.587], [9.095, 2.918, 18.67], [9.447, 9.425, 22.825], [4.199, 3.848, 24.64], [9.75, 0.579, 18.907], [5.949, 9.423, 22.825], [5.943, 1.792, 20.534], [5.954, 0.334, 19.132], [7.659, 5.596, 20.918], [0.698, 1.408, 24.592], [7.696, 2.879, 20.725], [7.541, 4.367, 19.109], [2.448, 2.702, 24.217], [2.635, 5.58, 18.978], [7.697, 9.099, 24.642], [0.695, 9.1, 24.643], [2.369, 0.4, 19.046], [2.74, 2.948, 18.754], [2.429, 6.954, 20.502], [2.447, 7.953, 24.218], [4.199, 9.098, 24.641], [0.698, 3.851, 24.644], [0.298, 8.126, 15.012], [7.698, 1.408, 24.591], [2.44, 8.37, 18.964], [4.197, 1.406, 24.586], [2.448, 4.175, 22.828], [9.448, 1.454, 22.635], [5.948, 7.951, 24.214], [9.447, 7.952, 24.215], [0.467, 2.244, 17.144], [2.488, 1.236, 16.9], [9.094, 8.996, 12.579], [4.565, 9.385, 13.15], [7.455, 9.534, 19.201], [7.969, 7.849, 16.409], [0.168, 4.303, 14.144], [9.157, 6.288, 12.222], [1.019, 5.78, 13.412], [9.321, 5.554, 18.966], [2.228, 10.162, 15.108], [9.855, 3.596, 12.485], [10.192, 0.158, 14.772], [4.176, 2.879, 20.862], [9.725, 8.129, 18.805], [4.544, 9.725, 15.157], [5.881, 8.381, 18.91], [3.643, 3.19, 13.277], [7.367, 5.964, 11.892], [9.378, 6.735, 16.819], [8.169, 0.677, 14.594], [0.738, 9.826, 17.113], [0.81, 4.312, 18.677], [7.707, 8.131, 20.585]]}, "structure_after_r2SCAN": {"cell_angstrom": [10.5, 10.5, 30.0], "elements": "Si Si Si Si O Si O O O O O O O O Si O Si O O O O Si Si O Si O Si Si O Si O Si O O Si O O Si Si O Si O O O Si O Si O O O O O O O O Si O O O Si O O O O O O Si O O O Si O O O O Hf Hf Hf O O Hf O Hf O Hf O O Hf O O Hf Hf O O Hf Hf O O Hf Hf O O O O Hf O O Hf O Hf O O Hf O O O O O O O Hf O O O O Hf Hf O O O O O Hf Hf O O O O O O O O Hf Hf O Ce O O Te O Te O O O O O O O O Te O O Te Ce Ce O Ce O", "tags": "101101010100101010011001100100000010100100011100110111110010110101011110122222222111122111122121111111221112212121212212111211212211122212122222111111111111111111111111", "positions_angstrom": [[5.238, 10.211, 11.974], [0.029, 0.477, 6.346], [4.187, 2.324, 11.889], [2.041, 2.295, 10.018], [0.359, 4.674, 5.707], [10.055, 3.521, 10.955], [9.82, 3.483, 7.729], [7.14, 7.642, 11.006], [0.684, 6.24, 7.917], [6.855, 9.983, 12.036], [0.181, 1.954, 5.695], [3.672, 9.9, 7.999], [0.152, 7.358, 10.137], [10.15, 7.222, 5.718], [4.305, 3.979, 9.599], [7.643, 7.976, 5.796], [10.374, 6.011, 9.297], [6.54, 6.491, 7.594], [8.519, 3.264, 5.426], [4.699, 10.083, 10.454], [7.531, 2.799, 14.226], [5.299, 6.483, 8.606], [2.772, 0.63, 7.397], [2.427, 3.166, 15.504], [7.97, 9.044, 11.304], [7.267, 3.893, 7.649], [9.726, 9.904, 8.867], [3.793, 2.895, 14.694], [4.418, 3.445, 8.098], [9.18, 8.419, 6.223], [9.658, 9.838, 5.547], [4.358, 3.107, 6.527], [4.987, 6.878, 5.515], [2.139, 1.494, 8.625], [9.14, 1.738, 17.447], [1.559, 10.446, 6.555], [3.923, 1.246, 14.919], [0.732, 6.16, 6.287], [6.57, 6.749, 6.006], [5.202, 7.998, 9.124], [3.713, 6.039, 6.178], [9.44, 8.628, 7.842], [3.912, 6.239, 7.782], [5.031, 3.125, 10.756], [4.052, 9.093, 9.358], [0.301, 4.819, 10.291], [8.556, 4.02, 8.604], [9.779, 0.637, 7.791], [5.245, 1.262, 12.45], [8.833, 5.292, 14.604], [2.232, 6.563, 5.785], [0.515, 2.298, 10.492], [5.163, 5.373, 9.762], [1.35, 8.478, 12.054], [8.633, 3.326, 10.078], [0.352, 9.71, 15.297], [7.074, 5.351, 5.356], [8.817, 5.601, 8.926], [3.702, 10.255, 17.013], [9.993, 3.36, 6.118], [7.979, 1.235, 16.509], [2.931, 1.584, 11.174], [3.708, 4.437, 5.83], [0.616, 9.816, 9.691], [3.584, 1.677, 6.438], [5.028, 3.733, 15.263], [7.146, 3.866, 6.024], [2.711, 3.806, 9.885], [2.73, 8.306, 9.849], [8.501, 9.812, 9.951], [1.259, 8.526, 10.457], [5.812, 2.971, 5.794], [0.281, 0.398, 20.755], [0.303, 6.738, 24.349], [7.307, 6.738, 24.342], [3.806, 0.119, 22.871], [5.556, 2.784, 23.972], [7.306, 0.121, 22.873], [5.556, 4.254, 22.579], [9.058, 6.783, 22.386], [9.055, 2.783, 23.978], [5.502, 3.18, 18.705], [3.716, 9.626, 19.035], [7.393, 0.364, 20.613], [0.331, 9.546, 19.03], [5.557, 6.782, 22.386], [9.057, 4.254, 22.588], [3.846, 4.375, 19.142], [3.738, 0.403, 20.699], [3.8, 8.143, 20.504], [6.849, 4.471, 14.942], [7.306, 5.369, 22.868], [7.302, 3.931, 24.399], [0.316, 5.673, 20.651], [0.306, 5.371, 22.874], [10.453, 7.461, 12.989], [7.294, 4.902, 16.822], [0.294, 2.918, 20.209], [9.154, 6.968, 20.25], [2.047, 1.816, 20.303], [0.179, 5.167, 16.429], [3.817, 5.628, 20.768], [2.053, 1.534, 22.389], [2.055, 9.507, 22.588], [9.06, 1.852, 20.348], [0.32, 8.192, 20.597], [5.989, 10.151, 15.088], [0.304, 0.121, 22.874], [5.558, 1.531, 22.388], [5.52, 7.023, 20.273], [2.052, 6.785, 22.39], [6.499, 5.819, 13.365], [3.806, 5.37, 22.87], [5.445, 5.695, 18.776], [3.808, 6.736, 24.344], [8.702, 2.991, 18.433], [9.055, 9.506, 22.582], [3.807, 3.929, 24.397], [9.374, 0.654, 18.677], [5.557, 9.503, 22.582], [5.568, 1.88, 20.297], [5.547, 0.401, 18.915], [7.283, 5.691, 20.657], [0.305, 1.489, 24.349], [7.32, 2.965, 20.502], [7.164, 4.46, 18.864], [2.056, 2.783, 23.974], [2.233, 5.635, 18.734], [7.304, 9.18, 24.399], [0.303, 9.181, 24.4], [1.982, 0.462, 18.815], [2.368, 3.002, 18.487], [2.029, 7.009, 20.266], [2.055, 8.034, 23.976], [3.806, 9.178, 24.398], [0.306, 3.931, 24.402], [0.016, 8.161, 14.876], [7.306, 1.488, 24.348], [2.04, 8.427, 18.741], [3.805, 1.487, 24.343], [2.056, 4.256, 22.585], [9.055, 1.534, 22.392], [5.556, 8.032, 23.972], [9.055, 8.032, 23.972], [0.054, 2.292, 16.893], [2.076, 1.297, 16.662], [9.099, 8.853, 12.402], [4.336, 9.405, 13.009], [7.047, 9.614, 18.945], [7.64, 7.994, 16.054], [-0.043, 4.312, 14.432], [9.108, 6.181, 12.119], [0.867, 5.726, 13.639], [8.989, 5.624, 18.706], [1.817, 10.294, 14.878], [9.844, 3.563, 12.528], [9.742, 0.174, 14.61], [3.79, 2.959, 20.615], [9.336, 8.207, 18.571], [4.145, 9.762, 15.028], [5.48, 8.455, 18.672], [3.66, 3.232, 13.099], [7.353, 5.852, 11.704], [8.965, 6.839, 16.578], [7.709, 0.707, 14.418], [0.381, 9.903, 16.909], [0.433, 4.342, 18.394], [7.31, 8.227, 20.333]]}, "run_times": ["melt and quench of 2 cells with the learned potential PET-MAD, 64 runs (168 atoms): 3,313 to 7,117 s each on 4 vCPUs (AMD EPYC).", "r²SCAN relaxation, 127 runs (168 atoms): 425 to 18,325 s each on 16 vCPUs (AMD EPYC, Intel Xeon).", "HSE06 single point, 4 runs (168 atoms): 764 to 3,109 s each on 16 vCPUs (AMD EPYC, Intel Xeon)."]}